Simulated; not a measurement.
{"formula": "C10H9Br4N3Pt", "space_group": "P2_1/m", "property": "orbital make-up of the electronic states", "method": {"name": "r²SCAN+rVV10, with Löwdin's projections of the states", "program": "our DFT code", "known_error": "In our tests on 61 crystals, our DFT code and VASP agreed within 0.05 eV on a centre and 1 point on a share nine times in ten, but another choice of orbitals often changes a share by 10 to 60% of itself, and typically moves a centre by 0.1 eV, or by 0.3 for an early metal's d and 0.7 for a metal's p."}, "notes": ["Our DFT code projects the states on free atoms' orbitals, made orthogonal by Löwdin's method, and our own script averages over energy, so counts and shares are approximate.", "A shell's centre is the mean energy of the middle 80% of its filled states, over all its element's atoms, and its marks are the means around their 10% and 90% points. Its count includes its share of the bonds, so a formally empty shell has one too.", "What a shell has below the lowest energy that is counted, as in the 2s bands of N, O and F, is left out, so its count can be short.", "Energies are from the valence-band top, and states are counted down to −12 eV. A shell may have gaps between its marks, so its centre is a mean and needn't be a level. Weight in a distant band can pull a mark far out, and the centre too.", "The shares of the highest filled and the lowest empty state are means over any states that are degenerate with them. Those within 0.3 eV can differ, since a flatter band nearby can outweigh that state.", "The rest of the states lies in shells that aren't named, such as most elements' outer s, or in no orbital, as between the atoms. Most metals' empty p shells aren't projected on, so their neighbours' counts and shares take in part of that weight.", "These states are calculated without spin–orbit coupling, which would split Br 4p and Pt 5d."], "caution": "The crystal's structure or ground state is in some doubt; see the notes after the results.", "values": {"filled_shells": {"Pt 5d": {"electrons_per_atom": 8.1, "centre_eV": -3.89, "lower_mark_eV": -6.3, "upper_mark_eV": -1.1}, "C 2p": {"electrons_per_atom": 2.6, "centre_eV": -5.21, "lower_mark_eV": -9.3, "upper_mark_eV": -1.6}, "N 2p": {"electrons_per_atom": 3.3, "centre_eV": -5.87, "lower_mark_eV": -9.8, "upper_mark_eV": -1.6}, "H 1s": {"electrons_per_atom": 0.6, "centre_eV": -6.21, "lower_mark_eV": -9.6, "upper_mark_eV": -3.9}, "Br 4p": {"electrons_per_atom": 5.4, "centre_eV": -1.69, "lower_mark_eV": -4.3, "upper_mark_eV": -0.6}}, "shares_within_0.3_eV_of_the_valence_band_top_percent": {"C 2p": 54, "N 2p": 28, "Br 4p": 13, "Pt 5d": 4, "the rest": 1}, "shares_within_0.3_eV_of_the_conduction_band_bottom_percent": {"Br 4p": 50, "Pt 5d": 37, "N 2p": 4, "C 2p": 2, "the rest": 7}, "shares_of_the_highest_filled_state_percent": {"C 2p": 57, "N 2p": 28, "Br 4p": 11, "Pt 5d": 3, "the rest": 1}, "shares_of_the_lowest_empty_state_percent": {"Br 4p": 48, "Pt 5d": 39, "N 2p": 4, "C 2p": 1, "H 1s": 1, "the rest": 8}}, "structure": {"cell": {"a": 6.662, "b": 14.237, "c": 7.822, "beta": 112.55}, "sites": [["Pt", "2e", 0.0221, 0.25, 0.3105], ["C", "4f", 0.1696, 0.1634, 0.0317], ["C", "4f", 0.2204, 0.0889, 0.9389], ["C", "4f", 0.2295, 0.0674, 0.2883], ["C", "4f", 0.2765, 0.0032, 0.0254], ["C", "4f", 0.2892, 0.5071, 0.2064], ["N", "2e", 0.1272, 0.25, 0.9479], ["N", "4f", 0.1624, 0.1501, 0.1996], ["H", "2e", 0.1293, 0.25, 0.8186], ["H", "4f", 0.2162, 0.1008, 0.8008], ["H", "4f", 0.2263, 0.0628, 0.4251], ["H", "4f", 0.3127, 0.5552, 0.9534], ["H", "4f", 0.338, 0.5728, 0.2808], ["Br", "2e", 0.3567, 0.25, 0.5972], ["Br", "2e", 0.6851, 0.25, 0.0237], ["Br", "4f", 0.1497, 0.6303, 0.5622]], "relaxed_in": "r²SCAN+rVV10", "starting_structure": "a measured one from the Crystallography Open Database"}, "ground_state": {"method": "r²SCAN+rVV10", "program": "our DFT code", "energy_above_hull_meV_per_atom": 215, "magnetic_order": "none"}, "notes_on_the_results": {"notes": ["The remaining notes are on the crystal's structure and ground state.", "In our tests on crystals of molecules, so narrow a gap in r²SCAN+rVV10 was typically 25 to 40% narrower than HSE06's."]}, "run_times": {"this_property": ["Our DFT code, r²SCAN+rVV10 single point with density of states (54 atoms, 48 k-points, 288-point k-mesh for the density of states): 1.9 min on 16 vCPUs (AMD EPYC)."]}}